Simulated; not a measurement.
{"material": "amorphous Ge₂₇Sb₁₀Se₃₄Te₂₉", "family": "selector and phase-change alloys", "design": {"base": "Se", "second": "Sb", "second_percent": 10, "third": "Te", "third_percent": 29, "fourth": "Ge", "fourth_percent": 27}, "nominal_atomic_percent": {"Ge": 27.0, "Sb": 10.0, "Se": 34.0, "Te": 29.0}, "method": "One cell of this glass, which learned potentials quenched from the melt and DFT then relaxed. One cell's values scatter about the glass's. The melts were cooled under a load, which was chosen to bring six trial glasses near their measured densities. So fast a quench leaves more disorder than a real glass has, and the composition may really crystallise or unmix. VASP then calculated the cells in r²SCAN+rVV10 at one k-point, without spin. A cell counts as relaxed if no force is over 0.15 eV/Å. A learned potential proposes how the ions follow a strain or a field, and directions in which it slides are pinned. That can leave one cell's modulus a fifth too high. The moduli are Voigt's averages, an upper bound. Neighbours are counted within 0.4 Å of the sum of their covalent radii but not across four-membered rings, and their means are over the atoms. The mean bond length averages each kind of bond's median. The formation energy is from the elements' crystals and molecules, whose runs had their own cutoff and k-meshes, with no correction. The electrons' responses are plain r²SCAN's. The spectrum is of independent electrons on a finer mesh, with the empty bands raised by HSE06's shift. Tauc's line is fitted where α is 100,000 to 400,000 per cm. The index is at 1550 nm, from that spectrum alone. The index leaves out the defects' absorption, below the Tauc gap or under 0.25 eV in r²SCAN. A nearly gapless cell's index can be a fifth from the others'.", "check_against_measurements": {"summary": "Against measurements on chalcogenide films and glasses, this method's mean error, and its root-mean-square error in a change, were: density 3% low and 4% (32 cases, and 1 with no value); Young's modulus 14% low and 20% (32 cases); index 7% high and 11% (18 cases); dielectric constant κ 4% high and 24% (8 cases, and 2 with no value); Tauc gap 22% low and 29% (27 cases). Over amorphous materials of all sorts, they were 1% high and 2% for 50 bond lengths, and 1% high and 13% for 53 coordination numbers. Between like materials the Tauc gap did no better than predicting no change. There were too few cases to judge dielectric constant κ. No formation energy or thermal conductivity was compared.", "properties": {"density": {"bar": "met", "least_change_taken_as_resolved": "10%"}, "Young's modulus": {"bar": "missed, with an error in a change of 20%, against a bar of 13% and 44% for predicting no change", "least_change_taken_as_resolved": "22%"}, "refractive index": {"bar": "missed, with an error in a change of 11%, against a bar of 3.5% and 22% for predicting no change", "least_change_taken_as_resolved": "13%"}, "mean bond length": {"bar": "missed, with an error in a change of 2.7% among films, against a bar of 2% and 22% for predicting no change", "least_change_taken_as_resolved": "4%"}, "mean coordination number": {"bar": "missed, with an error in a change of 13% (15% among films), against a bar of 10% and 69% for predicting no change", "least_change_taken_as_resolved": "17%"}}, "failed": {"Tauc gap, between like materials": "an error in a change of 29%, against a bar of 9% and 24% for predicting no change"}}, "atoms_in_the_cell": {"Ge": 27, "Sb": 10, "Se": 34, "Te": 29}, "density_g_per_cm3": 5.004, "youngs_modulus_gpa": 19.68, "mean_coordination": 2.68, "mean_bond_length_angstrom": 2.589, "formation_energy_ev_per_atom": -0.08, "bulk_modulus_gpa": 15.421, "shear_modulus_gpa": 7.644, "failures": [], "structure_from_the_learned_potential": {"cubic_cell_side_angstrom": 14.64, "positions_angstrom": {"Ge": [[9.096, 0.692, 5.934], [5.963, 7.263, 6.014], [12.871, 9.631, 9.765], [3.648, 4.377, 5.883], [0.236, 13.295, 13.593], [1.248, 11.447, 3.028], [9.186, 3.602, 1.674], [4.682, 14.101, 9.099], [8.237, 3.661, 12.46], [6.588, 11.916, 4.866], [11.114, 6.215, 2.758], [11.332, 2.917, 9.59], [13.846, 10.07, 13.408], [5.083, 4.434, 2.438], [8.72, 0.026, 2.736], [11.53, 12.234, 3.625], [1.628, 8.166, 1.161], [5.888, 12.983, 12.364], [6.775, 9.468, 13.618], [4.994, 7.091, 11.531], [7.207, 0.907, 14.523], [11.228, 6.551, 8.413], [3.147, 12.433, 6.131], [2.816, 5.298, 9.445], [8.793, 10.759, 1.989], [3.456, 9.281, 14.232], [0.765, 5.637, 3.908]], "Sb": [[9.814, 11.37, 7.529], [1.24, 6.528, 12.285], [0.881, 14.357, 1.402], [13.108, 13.137, 10.514], [12.645, 13.915, 7.087], [14.037, 4.489, 7.022], [8.957, 7.212, 11.232], [0.238, 3.192, 0.764], [8.107, 6.745, 3.058], [11.86, 3.081, 13.401]], "Se": [[7.2, 5.347, 10.979], [11.326, 3.775, 2.699], [3.749, 10.162, 6.377], [6.545, 10.633, 2.843], [2.003, 9.226, 3.332], [4.221, 1.12, 10.761], [2.38, 1.792, 0.595], [2.285, 6.388, 5.643], [1.881, 5.814, 1.782], [3.609, 3.102, 3.929], [7.914, 14.131, 12.718], [9.821, 12.849, 1.403], [5.471, 11.394, 14.1], [14.604, 11.2, 9.539], [0.407, 14.546, 11.55], [6.385, 14.528, 1.816], [11.428, 5.048, 6.594], [0.983, 12.509, 5.174], [1.308, 11.158, 13.142], [5.466, 7.657, 14.396], [4.833, 13.589, 4.859], [9.477, 1.52, 0.454], [12.869, 8.19, 7.87], [8.917, 9.465, 14.599], [2.842, 12.657, 1.763], [2.578, 13.538, 8.16], [0.654, 6.239, 9.776], [5.864, 12.259, 10.088], [13.213, 8.394, 11.796], [2.863, 8.664, 11.887], [13.769, 11.972, 2.091], [12.125, 11.376, 6.331], [8.743, 12.886, 4.914], [9.049, 7.443, 8.617]], "Te": [[14.479, 3.259, 4.515], [6.136, 10.633, 7.107], [5.165, 7.002, 3.39], [11.689, 5.286, 10.697], [7.514, 3.91, 3.792], [12.378, 12.324, 13.247], [6.175, 0.709, 7.381], [11.686, 0.72, 4.877], [14.544, 3.564, 12.624], [10.015, 14.125, 8.29], [12.831, 1.149, 0.611], [10.675, 9.64, 3.315], [8.918, 5.493, 14.444], [13.61, 8.671, 1.037], [11.017, 1.17, 11.473], [11.642, 6.636, 0.108], [13.592, 2.164, 8.577], [8.564, 7.814, 5.547], [3.75, 14.34, 12.819], [2.581, 3.157, 7.946], [4.37, 7.21, 8.761], [3.389, 4.605, 11.927], [5.984, 3.018, 13.782], [9.249, 3.219, 8.014], [10.582, 10.752, 10.234], [6.174, 4.65, 6.534], [13.347, 7.254, 3.997], [7.447, 1.843, 9.646], [6.958, 9.296, 11.029]]}}, "structure_relaxed_by_dft": {"cubic_cell_side_angstrom": 14.696, "positions_angstrom": {"Ge": [[8.968, 0.601, 5.975], [5.799, 7.374, 5.918], [12.889, 9.671, 9.808], [3.64, 4.287, 5.981], [0.418, 13.384, 13.497], [1.385, 11.483, 2.936], [9.194, 3.586, 1.735], [4.606, 14.237, 9.132], [8.578, 3.703, 12.52], [6.606, 11.888, 4.812], [11.147, 6.233, 2.771], [11.244, 2.984, 9.656], [14.151, 10.097, 13.402], [5.061, 4.096, 2.508], [8.77, 0.06, 2.792], [11.759, 12.245, 3.467], [1.768, 8.129, 1.148], [5.939, 13.139, 12.367], [6.78, 9.653, 13.606], [5.032, 7.091, 11.683], [7.327, 0.876, 14.558], [11.197, 6.599, 8.481], [3.137, 12.482, 6.136], [2.867, 5.216, 9.634], [8.911, 10.805, 1.929], [3.479, 9.371, 14.33], [0.836, 5.568, 3.916]], "Sb": [[9.76, 11.372, 7.66], [1.242, 6.561, 12.422], [0.949, 14.435, 1.312], [13.121, 13.162, 10.562], [12.458, 14.046, 7.224], [14.007, 4.581, 7.046], [8.948, 7.329, 11.289], [0.221, 3.258, 0.792], [7.947, 6.664, 3.097], [11.907, 3.044, 13.526]], "Se": [[7.317, 5.333, 11.128], [11.366, 3.773, 2.684], [3.722, 10.218, 6.505], [6.64, 10.648, 2.744], [2.184, 9.282, 3.287], [3.994, 1.233, 10.743], [2.403, 1.89, 0.66], [2.321, 6.307, 5.708], [1.988, 5.752, 1.794], [3.558, 2.916, 4.093], [8.049, 14.091, 12.809], [10.001, 12.926, 1.507], [5.387, 11.537, 14.032], [14.614, 11.238, 9.553], [0.435, 14.585, 11.417], [6.445, 14.591, 1.811], [11.424, 5.13, 6.621], [1.023, 12.535, 5.073], [1.503, 11.278, 12.987], [5.603, 7.905, 14.631], [4.864, 13.561, 4.836], [9.564, 1.471, 0.533], [12.835, 8.231, 7.923], [8.991, 9.786, 14.447], [2.949, 12.758, 1.693], [2.529, 13.659, 8.116], [0.729, 6.261, 9.879], [5.876, 12.442, 10.098], [13.339, 8.445, 11.815], [2.929, 8.638, 11.977], [13.982, 11.989, 1.912], [12.057, 11.485, 6.514], [8.738, 12.874, 4.957], [9.012, 7.499, 8.658]], "Te": [[14.486, 3.251, 4.593], [6.17, 10.586, 7.045], [5.054, 6.766, 3.277], [11.595, 5.358, 10.798], [7.535, 3.859, 3.921], [12.602, 12.305, 13.335], [6.13, 0.745, 7.371], [11.578, 0.738, 4.972], [14.572, 3.57, 12.674], [9.802, 14.169, 8.405], [12.934, 1.102, 0.658], [10.781, 9.687, 3.242], [8.899, 5.527, 14.571], [13.843, 8.602, 0.908], [11.07, 1.184, 11.514], [11.529, 6.607, 0.05], [13.594, 2.349, 8.73], [8.47, 7.832, 5.51], [3.858, 14.56, 12.905], [2.654, 3.08, 8.119], [4.493, 7.078, 8.951], [3.364, 4.577, 12.142], [6.22, 3.002, 13.67], [9.182, 3.234, 8.018], [10.601, 10.774, 10.386], [6.13, 4.771, 6.577], [13.513, 7.211, 3.869], [7.112, 2.207, 9.591], [6.816, 9.296, 10.994]]}}, "run_times": ["melt and quench on a learned NEP in LAMMPS, and an anneal on PET-MAD-S 1.6, 6 runs (100 atoms): 976 to 2,104 s each on 4 vCPUs (AMD EPYC).", "r²SCAN+rVV10 relaxation in VASP, 6 runs (100 atoms): 520 to 6,633 s each on 16 vCPUs (AMD EPYC, Intel Xeon).", "r²SCAN response to a field in VASP, 4 runs (100 atoms): 1,460 to 2,793 s each on 16 vCPUs (AMD EPYC, Intel Xeon).", "r²SCAN+rVV10 force constants in VASP, 4 runs (100 atoms): 521 to 810 s each on 16 vCPUs (AMD EPYC, Intel Xeon).", "r²SCAN+rVV10 elastic constants in VASP, 6 runs (100 atoms): 767 to 2,560 s each on 16 vCPUs (AMD EPYC, Intel Xeon).", "HSE06 levels in VASP, 4 runs (100 atoms): 166 to 242 s each on 16 vCPUs (AMD EPYC).", "r²SCAN optical spectrum in VASP, 4 runs (100 atoms): 606 to 1,110 s each on 16 vCPUs (AMD EPYC)."]}